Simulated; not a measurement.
{"reaction": "MgCp(SH) → MgCp + SH", "what": "Loss of SH from (cyclopentadienyl)(sulfanyl)magnesium as a radical, in the gas", "ligands": {"Cp": "cyclopentadienyl", "SH": "sulfanyl"}, "about": "Each species is calculated as one uncharged molecule in vacuum, in its lowest form found, whatever its form in a real solid, liquid or vapour. Molecules are chosen to fill series, and some have never been made.", "series": ["Loss of X from MgCpX as a radical, in the gas", "Loss of SH from Mg(SH)Z as a radical, in the gas"], "method": {"program": "The DFT code, in Gaussian basis sets, with all electrons and scalar relativity (X2C).", "structures": "Shapes, conformers and spins were searched with the learned potential OrbMol-v2. The lowest few of each spin were then relaxed in PBE0-D3(BJ), which also gave the harmonic vibrations. That used x2c-TZVPPall on C and H, and the energies' basis on other atoms.", "energies": "Single points on those structures, each with a search for lower electronic states, in x2c-TZVPPall (quadruple zeta from K on) with added diffuse functions, and with no counterpoise correction. Open shells are unrestricted, and so is a singlet where that lowers it. Each species has the spin that is lowest in ωB97M-V, which is the main method. ωB97M(2) is a double hybrid.", "CCSD(T)": "On restricted Hartree–Fock orbitals, in x2c-TZVPPall, plus MP2's change on going to x2c-QZVPPall with added diffuse functions. Hf to Hg instead have cc-pwCVTZ-PP and cc-pwCVQZ-PP, with core potentials. The valence is correlated, with any shells just under it, and the rest is frozen. It isn't extrapolated to a complete basis.", "thermal_terms": "An ideal gas at 1 bar, of rigid rotors with PBE0-D3(BJ)'s unscaled harmonic vibrations. The entropy of modes under about 100 cm⁻¹ is damped by Grimme's formula. Only one conformer counts, so entropies and free energies of floppy molecules are rough. All the methods share these terms, and the spin–orbit shift.", "charges_and_bond_orders": "Intrinsic charges and spin populations come from the DFT code's own form of intrinsic atomic orbitals, and bond orders are Wiberg–Mayer indices in similar orbitals.", "spin_orbit_coupling": "Only degenerate radicals' first-order lowering is counted, from their PBE0 orbitals, or for a free atom from the DFT code's built-in PBE atom."}, "check_against_measurements": "This reaction counts as unchecked, as the check had too few cases like it. On 36 measured main-group bond enthalpies (nearly all to H, halogens or alkyls, and none of them to Ga or In), ωB97M-V is off by a mean of 10 kJ/mol (3.1%), and passes the marks that were set beforehand.", "check_of_the_search": "Of 139 random reactions that were searched again, with 2.5 times the effort and other random starts, 0 of 263 species and 2 of 32 saddles came out over 4 kJ/mol lower. The largest fall in a barrier was 41 kJ/mol (13%). The reaction enthalpies moved by a mean of 0.1 kJ/mol (0.04%). That leaves out 1 whose repeat hadn't ended.", "products_less_reactants": {"enthalpy_at_298_K_kJ_per_mol": {"ωB97M-V": 365.4, "PBE0-D3(BJ)": 346.6, "r²SCAN-D4": 346.0, "ωB97M(2)": 346.3, "CCSD(T)": 353.3}, "agreement": "The 5 values agree on its sign. They span 19 kJ/mol, or 5% of ωB97M-V's.", "its_parts_kJ_per_mol": {"ωB97M-V electronic energy": 373.3, "spin–orbit shift": -2.3, "PBE0-D3(BJ) zero-point energy": -7.2, "heating to 298 K": 1.6}, "PBE0-D3(BJ)_entropy_at_298_K_J_per_mol_K": 115, "ωB97M-V_Gibbs_energy_at_1_bar_kJ_per_mol": {"298 K": 331, "500 K": 306, "700 K": 280}, "D3(BJ)_dispersion's_part_of_PBE0's_value_kJ_per_mol": 6.2}, "the_broken_bond_in_PBE0-D3(BJ)": {"ligand": "SH", "distances_Å": {"Mg–S": 2.295}, "bond_order": 0.54, "relaxed_force_constant_N_per_m": 159, "ligand's_intrinsic_charge_e": -0.71, "ligand's_Bader_charge_e": -0.81, "electronic_energy_to_part_the_unrelaxed_fragments_kJ_per_mol": 355, "their_relaxation_afterwards_kJ_per_mol": {"the rest": -2, "the ligand": 0}}, "ceilings_on_the_rate": {"method": "A rough ceiling, as no path was searched: the equilibrium constant, times the rate at which the two products would rejoin if every collision of hard spheres 5 Å across did so, and at most kT/h. A barrier to rejoining, a change of spin or the need to line up makes the real rate lower, perhaps by powers of ten. It's the forward rate alone, in the high-pressure limit, so a small molecule at a reactor's pressure can be far slower, and a surface far faster. The rates aren't checked against measurements, and an error of 10 kJ/mol changes one 8-fold at 300 °C. The methods share their entropies, whose error can be tenfold too, and isn't in the spread.", "200 °C": {"log10_of_the_rate_per_s": {"ωB97M-V": -24.2, "PBE0-D3(BJ)": -22.1, "r²SCAN-D4": -22.1, "ωB97M(2)": -22.1, "CCSD(T)": -22.9}, "spread_across_methods_in_powers_of_ten": 2.1, "in_ωB97M-V": {"set_by": "the products' parting", "ΔH_kJ_per_mol": 365, "log10_of_the_prefactor_of_exp(−ΔH/RT)_per_s": 16.0}}, "300 °C": {"log10_of_the_rate_per_s": {"ωB97M-V": -17.2, "PBE0-D3(BJ)": -15.4, "r²SCAN-D4": -15.4, "ωB97M(2)": -15.4, "CCSD(T)": -16.0}, "spread_across_methods_in_powers_of_ten": 1.8, "in_ωB97M-V": {"set_by": "the products' parting", "ΔH_kJ_per_mol": 364, "log10_of_the_prefactor_of_exp(−ΔH/RT)_per_s": 16.0}}, "400 °C": {"log10_of_the_rate_per_s": {"ωB97M-V": -12.2, "PBE0-D3(BJ)": -10.7, "r²SCAN-D4": -10.7, "ωB97M(2)": -10.7, "CCSD(T)": -11.2}, "spread_across_methods_in_powers_of_ten": 1.5, "in_ωB97M-V": {"set_by": "the products' parting", "ΔH_kJ_per_mol": 363, "log10_of_the_prefactor_of_exp(−ΔH/RT)_per_s": 16.0}}}, "species": [{"species": "MgCp(SH)", "name": "(cyclopentadienyl)(sulfanyl)magnesium", "formula": "C5H6MgS", "spin": "singlet", "starts_relaxed": {"by the learned potential": 32, "by DFT, until clearly higher": 1}, "in_PBE0-D3(BJ)": {"bonds_to_the_centre": [{"ligand": "Cp", "count": 1, "binds": "by 5 of its 5 possible donor atoms", "distances_Å": {"Mg–C": [2.301, 2.301, 2.302, 2.302, 2.303]}, "sum_of_those_bonds'_orders": 0.29, "ligand's_intrinsic_charge_e": -0.9}, {"ligand": "SH", "count": 1, "distances_Å": {"Mg–S": 2.295}, "bond_order": 0.54, "relaxed_force_constant_N_per_m": 159, "ligand's_intrinsic_charge_e": -0.71}], "angles_degrees": {"Cp–Mg–S": [179]}, "centre's_charge_e": {"intrinsic": 1.61, "Bader": 1.65}, "dipole_moment_D": 2.54, "highest_filled_level_eV": -6.7, "orbital_gap_eV": 5.91, "zero_point_energy_kJ_per_mol": 242.8, "entropy_at_298_K_J_per_mol_K": 375, "strongest_harmonic_infrared_bands_[cm⁻¹,km/mol]": [[519, 25], [548, 74], [807, 270], [1033, 47], [1152, 6]], "atoms_Å": "Mg 0.000 0.000 0.000; C -1.450 0.568 -1.694; C -0.267 1.326 -1.864; C -0.127 2.176 -0.741; C -1.226 1.944 0.122; C -2.044 0.951 -0.467; H -1.846 -0.155 -2.392; H 0.402 1.278 -2.710; H 0.665 2.892 -0.582; H -1.418 2.453 1.055; H -2.967 0.566 -0.061; S 1.204 -1.607 1.112; H 0.916 -2.544 0.192"}}, {"species": "MgCp", "name": "(cyclopentadienyl)magnesium", "formula": "C5H5Mg", "spin": "doublet", "⟨S²⟩_in_ωB97M-V": 0.75, "starts_relaxed": {"by the learned potential": 24, "by DFT, until clearly higher": 1}, "in_PBE0-D3(BJ)": {"bonds_to_the_centre": [{"ligand": "Cp", "count": 1, "binds": "by 5 of its 5 possible donor atoms", "distances_Å": {"Mg–C": [2.349, 2.349, 2.351, 2.352, 2.353]}, "sum_of_those_bonds'_orders": 0.27, "ligand's_intrinsic_charge_e": -0.94}], "centre's_charge_e": {"intrinsic": 0.94, "Bader": 0.89}, "centre's_intrinsic_spin_population": 0.94, "dipole_moment_D": 0.46, "highest_filled_level_eV": -4.89, "orbital_gap_eV": 2.96, "zero_point_energy_kJ_per_mol": 219.4, "entropy_at_298_K_J_per_mol_K": 295, "strongest_harmonic_infrared_bands_[cm⁻¹,km/mol]": [[383, 48], [802, 247], [1033, 30], [1156, 8], [1470, 5]], "atoms_Å": "Mg 0.000 0.000 0.000; C -0.815 2.184 -0.316; C 0.221 2.251 0.643; C 1.426 1.867 0.013; C 1.135 1.562 -1.337; C -0.250 1.758 -1.540; H -1.852 2.436 -0.150; H 0.114 2.563 1.672; H 2.402 1.834 0.474; H 1.850 1.255 -2.087; H -0.779 1.628 -2.472"}}, {"species": "SH", "name": "sulfanyl radical", "formula": "HS", "smiles": "[SH]", "spin": "doublet", "⟨S²⟩_in_ωB97M-V": 0.753}], "run_times": ["search over shapes, conformers and spins, with the learned potential OrbMol-v2, 3 runs (2 to 13 atoms): 11 to 30 s each on 4 vCPUs (AMD EPYC, Intel Xeon).", "PBE0-D3(BJ) relaxations and vibrations, in the DFT code, 3 runs (2 to 13 atoms): 5 to 124 s each on 4 vCPUs (AMD EPYC).", "single points in four functionals, with PBE0's charges and bond orders, in the DFT code, 3 runs (2 to 13 atoms): 8 to 111 s each on 4 vCPUs (AMD EPYC).", "CCSD(T) in a triple-zeta basis, and MP2 in a quadruple-zeta one, in the DFT code, 2 runs (11 to 13 atoms): 84 to 96 s each on 16 vCPUs (AMD EPYC).", "CCSD(T) in a triple-zeta basis, and MP2 in a quadruple-zeta one, in the DFT code (2 atoms): 4 s on 4 vCPUs (AMD EPYC).", "PBE0-D3(BJ) single points of the two unrelaxed fragments, in the DFT code (11 atoms): 7 s on 4 vCPUs (AMD EPYC)."]}